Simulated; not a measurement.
{"material": "amorphous SiO₂/largely crystalline HfO₂ with an oxide layer of 75% Ga and 25% La", "family": "dipole layers between amorphous silica and largely crystalline hafnia", "design": {"dopant": "Ga", "codopant": "La", "share": 25}, "added_cations_1e14_per_cm2": {"Ga": 5.44, "La": 1.81}, "method": "Learned potentials made this structure. NEP89 quenched the two films, and PET-MAD relaxed them, and then, with every mass set to 25 u, melted the middle of the stack at 5000 K, held it at 3200 K for 4.5 ps, cooled it to 1400 K in 9 ps and then to 100 K, and relaxed it. r²SCAN at 500 eV (PAW, Γ point, dipole correction) then relaxed it for up to 12 steps, towards 0.12 eV/Å. Atoms tagged 0 stayed where the potentials put them, and those tagged 2 moved as one body. The undoped stacks' and crystalline oxides' values were calculated beforehand in the DFT code, with the same PAW files. A threshold shift is the vacuum step of a blank, which is the same stack with a layer of HfO₂, less this stack's.", "check_against_measurements": "This method missed its check: for six elements, differences between mean shifts were 0.32 V off, where 0.25 was allowed and predicting no change gives 0.44. That supports a large change's direction, and not its size. The other quantities are unchecked. No measured shift was compared for Ga.", "limits": "There is no silicon channel, gate metal or fixed charge, and the layer was put at the interface by hand. The potentials have no explicit long-range electrostatics. PET-MAD's energies favour large dipoles more than r²SCAN's do, so it probably exaggerates differences between layers. The slab's free faces can set its gap. The melt's height is fixed by an assumed volume for each oxide, which the added thickness mostly repeats.", "note": "This is one small glass. Its step scatters from glass to glass by 0.6 to 1.2 V, depending on the layer, so only the mean of many is a prediction. A state's shares are as the DFT code divides it among the atoms, and another division would give other shares.", "zero_of_the_shifts": "The blank only adds HfO₂ to HfO₂, which should shift nothing, yet its vacuum step lies 0.26 ± 0.05 V from that of the stack with no layer, for an unknown cause. So the zero of these shifts is unsure by about that much, and those from the blank were mostly more negative than the measured ones. This layer's mean shift is negative from the blank and positive from the stack with no layer, so the calculation doesn't show which way it moves a threshold.", "threshold_shift_of_all_cells_V": {"mean": -0.151, "standard_error": 0.07, "cells": 128, "mean_from_the_stack_with_no_layer": 0.114}, "r2SCAN": {"vacuum_step_hafnia_less_silica_eV": 0.561, "slab_gap_eV": 3.327, "highest_filled_state_shares": {"O": 0.96, "Si": 0.0, "Hf": 0.04, "Ga": 0.0, "La": 0.0}, "lowest_empty_state_shares": {"O": 0.59, "Si": 0.1, "Hf": 0.08, "Ga": 0.16, "La": 0.06}, "threshold_shift_V": -2.415, "largest_force_left_eV_per_angstrom": 0.838, "dopants": {"Ga": {"effective_coordination_number": 4.16, "oxygen_bond_angstrom": 1.865, "share_of_its_oxygens_on_Si": 0.3, "share_of_its_oxygens_on_Hf": 0.65}, "La": {"effective_coordination_number": 5.99, "oxygen_bond_angstrom": 2.43, "share_of_its_oxygens_on_Si": 0.69, "share_of_its_oxygens_on_Hf": 0.38}}, "Si_O_Si_bridges": 42, "oxygens_on_one_Si": 12, "O_O_bonds": 0}, "structure_from_the_learned_potentials": {"cell_angstrom": [10.5, 10.5, 29.0], "elements": "O O O O O O O O O O Si O O Si O Si O Si Si Si O O Si O Si Si O O O O O O O O O Si Si Si Si O O O O Si Si Si Si O O O O O O Si O Si Si Si O Si Si O O O Si O O O O O O O Hf O O Hf O O O Hf Hf O Hf O Hf Hf Hf Hf O Hf O O Hf O O O Hf Hf Hf O O O O O O O O O O O O Hf Hf O Hf Hf O O O Hf O O Hf O O O O O Hf O O O O O O Hf O O Hf O O O O Hf O O Ga O Ga O Ga La O O O Ga Ga O Ga O O O La O", "tags": "00000010100110011001011100111000000101111111001101010010101110101011111111121122221111221121212211222221111222121122121111112121212212212211222211111111111111111111", "positions_angstrom": [[5.554, 1.892, 6.453], [6.562, 4.452, 5.945], [10.26, 9.547, 7.891], [0.335, 1.472, 9.01], [4.855, 10.169, 7.818], [3.696, 0.195, 5.477], [9.592, 3.034, 12.076], [0.95, 10.071, 5.564], [1.255, 8.831, 12.494], [6.982, 8.707, 7.919], [5.445, 3.518, 6.748], [4.716, 8.914, 16.307], [4.978, 2.27, 11.95], [2.313, 3.588, 6.381], [0.058, 5.784, 8.156], [4.133, 7.247, 10.252], [2.758, 3.516, 11.653], [0.138, 5.9, 6.542], [1.889, 1.726, 8.613], [3.46, 7.854, 16.294], [4.656, 7.613, 8.723], [0.764, 7.408, 10.145], [10.276, 9.149, 13.156], [7.984, 3.654, 9.849], [2.177, 0.62, 5.937], [10.296, 10.442, 9.219], [7.328, 2.687, 14.772], [2.767, 0.982, 12.063], [7.629, 1.468, 11.432], [8.821, 9.131, 5.86], [3.919, 3.954, 6.29], [5.776, 3.847, 8.338], [0.394, 7.495, 6.192], [2.238, 0.575, 7.546], [6.264, 9.827, 5.677], [5.722, 9.033, 11.688], [7.304, 8.705, 6.305], [3.564, 2.131, 11.223], [0.116, 5.978, 9.766], [9.497, 7.802, 12.722], [8.885, 10.268, 9.98], [6.165, 5.354, 10.425], [3.086, 8.422, 10.643], [2.312, 5.06, 11.335], [7.601, 5.665, 6.388], [6.919, 4.729, 9.142], [8.303, 0.016, 11.477], [4.747, 9.472, 12.861], [7.612, 5.646, 8.01], [1.856, 5.79, 12.669], [9.173, 5.46, 5.941], [9.604, 10.479, 12.509], [2.057, 3.175, 7.929], [10.387, 9.056, 6.348], [0.982, 9.953, 10.205], [5.102, 0.3, 6.334], [6.279, 5.28, 12.056], [5.566, 8.991, 8.684], [1.054, 4.801, 10.329], [1.526, 8.618, 10.884], [8.177, 2.996, 11.335], [7.103, 7.134, 5.851], [2.854, 4.475, 17.453], [1.957, 2.213, 5.515], [8.937, 6.365, 12.3], [1.336, 4.87, 6.031], [5.631, 9.648, 10.165], [7.162, 3.845, 12.357], [3.456, 5.807, 10.438], [9.265, 5.99, 10.738], [3.106, 1.773, 9.715], [7.284, 9.385, 12.019], [3.156, 6.046, 19.358], [6.463, 3.338, 18.403], [4.538, 4.544, 19.437], [1.376, 7.344, 21.99], [8.252, 1.438, 17.508], [6.506, 6.593, 17.986], [8.376, 5.978, 23.466], [10.126, 4.679, 23.095], [4.879, 2.095, 21.993], [4.879, 5.976, 23.462], [9.55, 4.957, 17.865], [0.111, 4.785, 15.886], [10.216, 8.114, 19.247], [9.084, 3.883, 14.736], [6.624, 9.928, 23.092], [6.629, 4.682, 23.093], [3.654, 7.189, 17.749], [5.575, 2.999, 13.825], [6.625, 8.455, 21.7], [5.022, 3.72, 15.778], [1.376, 2.093, 21.995], [1.358, 1.925, 19.91], [1.375, 8.784, 23.516], [8.374, 0.726, 23.47], [5.469, 8.302, 18.388], [10.242, 1.11, 18.99], [10.124, 9.93, 23.093], [3.127, 3.205, 21.709], [10.127, 3.205, 21.707], [8.373, 8.785, 23.512], [4.88, 3.535, 23.52], [10.372, 9.132, 14.751], [8.415, 4.763, 19.408], [4.854, 7.077, 19.923], [3.398, 6.568, 15.258], [4.873, 0.726, 23.465], [10.126, 8.455, 21.703], [3.126, 8.456, 21.703], [10.256, 6.795, 17.756], [8.376, 7.343, 21.988], [2.813, 0.478, 19.435], [8.467, 1.723, 19.924], [4.875, 7.344, 21.989], [3.128, 4.679, 23.095], [2.065, 0.47, 14.499], [1.377, 5.974, 23.464], [2.887, 1.783, 17.683], [6.556, 5.324, 19.455], [2.026, 8.529, 16.077], [8.164, 4.356, 16.473], [1.31, 2.822, 16.572], [4.135, 9.612, 19.036], [8.377, 3.536, 23.52], [6.809, 9.817, 18.513], [10.124, 5.926, 21.508], [0.618, 0.891, 16.974], [8.376, 2.093, 21.995], [4.74, 1.82, 19.741], [1.376, 3.533, 23.523], [3.119, 0.677, 21.509], [10.34, 2.414, 14.991], [3.126, 5.928, 21.509], [10.122, 0.677, 21.51], [4.405, 3.064, 18.015], [4.876, 8.784, 23.516], [6.624, 0.678, 21.509], [6.68, 1.216, 19.218], [8.493, 7.547, 19.928], [1.373, 0.725, 23.467], [6.628, 5.927, 21.506], [6.629, 3.206, 21.706], [3.125, 9.931, 23.094], [4.841, 1.146, 14.508], [7.349, 6.394, 12.548], [3.594, 0.191, 13.509], [1.098, 9.925, 19.383], [8.132, 10.108, 17.095], [5.664, 1.422, 17.154], [3.531, 4.768, 15.668], [1.038, 2.275, 13.051], [2.332, 3.604, 14.871], [5.318, 7.46, 11.377], [9.52, 9.694, 18.144], [7.156, 2.741, 16.722], [5.599, 0.086, 15.833], [5.113, 4.914, 13.095], [1.102, 10.104, 15.795], [7.24, 9.876, 15.584], [9.56, 5.402, 13.459], [0.057, 3.214, 18.078], [0.96, 6.554, 14.641], [1.488, 7.084, 19.848]]}, "structure_after_r2SCAN": {"cell_angstrom": [10.5, 10.5, 29.0], "elements": "O O O O O O O O O O Si O O Si O Si O Si Si Si O O Si O Si Si O O O O O O O O O Si Si Si Si O O O O Si Si Si Si O O O O O O Si O Si Si Si O Si Si O O O Si O O O O O O O Hf O O Hf O O O Hf Hf O Hf O Hf Hf Hf Hf O Hf O O Hf O O O Hf Hf Hf O O O O O O O O O O O O Hf Hf O Hf Hf O O O Hf O O Hf O O O O O Hf O O O O O O Hf O O Hf O O O O Hf O O Ga O Ga O Ga La O O O Ga Ga O Ga O O O La O", "tags": "00000010100110011001011100111000000101111111001101010010101110101011111111121122221111221121212211222221111222121122121111112121212212212211222211111111111111111111", "positions_angstrom": [[5.554, 1.892, 6.453], [6.562, 4.452, 5.945], [10.26, 9.547, 7.891], [0.335, 1.472, 9.01], [4.855, 10.169, 7.818], [3.696, 0.195, 5.477], [9.586, 3.211, 12.155], [0.95, 10.071, 5.564], [1.263, 8.849, 12.426], [6.982, 8.707, 7.919], [5.445, 3.518, 6.748], [5.109, 8.936, 15.834], [5.158, 2.514, 11.635], [2.313, 3.588, 6.381], [0.058, 5.784, 8.156], [4.118, 7.201, 10.223], [2.718, 3.464, 11.536], [0.138, 5.9, 6.542], [1.889, 1.726, 8.613], [3.826, 7.917, 15.88], [4.656, 7.613, 8.723], [0.755, 7.433, 10.071], [10.273, 9.176, 13.045], [8.014, 3.681, 9.806], [2.177, 0.62, 5.937], [10.296, 10.442, 9.219], [7.628, 2.683, 14.38], [3.11, 0.948, 11.936], [7.713, 1.595, 11.446], [8.821, 9.131, 5.86], [3.919, 3.954, 6.29], [5.776, 3.847, 8.338], [0.394, 7.495, 6.192], [2.238, 0.575, 7.546], [6.264, 9.827, 5.677], [5.718, 8.997, 11.703], [7.304, 8.705, 6.305], [3.707, 2.203, 11.1], [0.09, 5.996, 9.756], [9.402, 8.06, 12.324], [8.882, 10.321, 9.98], [6.162, 5.45, 10.346], [3.089, 8.392, 10.603], [2.31, 5.035, 11.298], [7.601, 5.665, 6.388], [6.919, 4.729, 9.142], [8.29, 0.103, 11.475], [4.748, 9.325, 12.909], [7.612, 5.646, 8.01], [1.952, 5.849, 12.598], [9.173, 5.46, 5.941], [9.638, 10.578, 12.469], [2.057, 3.175, 7.929], [10.387, 9.056, 6.348], [1.002, 9.969, 10.191], [5.102, 0.3, 6.334], [6.237, 5.504, 11.984], [5.566, 8.991, 8.684], [1.004, 4.816, 10.34], [1.537, 8.597, 10.836], [8.205, 3.14, 11.331], [7.103, 7.134, 5.851], [3.198, 4.528, 17.004], [1.957, 2.213, 5.515], [8.913, 6.551, 12.184], [1.336, 4.87, 6.031], [5.62, 9.6, 10.175], [7.194, 4.074, 12.234], [3.44, 5.759, 10.34], [9.207, 6.04, 10.648], [3.143, 1.763, 9.639], [7.235, 9.523, 12.019], [3.612, 6.027, 18.844], [6.952, 3.306, 17.96], [5.007, 4.555, 18.92], [1.864, 7.396, 21.457], [8.768, 1.363, 17.015], [6.999, 6.581, 17.481], [8.864, 6.03, 22.933], [10.614, 4.731, 22.562], [5.366, 2.146, 21.46], [5.366, 6.027, 22.93], [10.0, 4.96, 17.399], [0.566, 4.656, 15.411], [10.771, 8.124, 18.632], [9.441, 3.88, 14.269], [7.112, 9.979, 22.559], [7.117, 4.734, 22.56], [4.136, 7.202, 17.281], [5.777, 3.049, 13.61], [7.113, 8.507, 21.168], [5.432, 3.85, 15.518], [1.863, 2.145, 21.462], [1.894, 1.998, 19.397], [1.863, 8.836, 22.982], [8.862, 0.778, 22.937], [5.958, 8.279, 17.874], [10.73, 1.263, 18.586], [10.612, 9.981, 22.56], [3.615, 3.256, 21.176], [10.614, 3.257, 21.174], [8.861, 8.836, 22.98], [5.368, 3.587, 22.987], [10.45, 9.061, 14.612], [8.888, 4.85, 18.945], [5.341, 7.078, 19.4], [3.641, 6.652, 14.846], [5.361, 0.777, 22.932], [10.614, 8.506, 21.17], [3.614, 8.508, 21.17], [10.808, 6.767, 17.107], [8.864, 7.395, 21.455], [3.325, 0.509, 18.904], [8.897, 1.759, 19.41], [5.363, 7.395, 21.456], [3.615, 4.731, 22.562], [2.122, 0.412, 14.308], [1.865, 6.026, 22.931], [3.394, 1.797, 17.189], [7.003, 5.307, 18.956], [2.385, 8.622, 15.844], [8.608, 4.322, 16.047], [1.761, 2.861, 16.105], [4.698, 9.667, 18.556], [8.865, 3.588, 22.987], [7.362, 9.762, 17.986], [10.611, 5.978, 20.975], [1.047, 1.045, 16.677], [8.864, 2.144, 21.462], [5.207, 1.836, 19.243], [1.863, 3.584, 22.99], [3.606, 0.729, 20.976], [10.689, 2.386, 14.588], [3.614, 5.98, 20.976], [10.61, 0.728, 20.977], [4.87, 3.101, 17.493], [5.364, 8.835, 22.983], [7.111, 0.729, 20.976], [7.118, 1.157, 18.74], [9.058, 7.685, 19.345], [1.861, 0.776, 22.934], [7.116, 5.979, 20.972], [7.117, 3.258, 21.173], [3.612, 9.982, 22.56], [5.114, 1.17, 14.186], [7.336, 6.58, 12.474], [3.706, 0.181, 13.487], [1.524, 9.984, 18.815], [8.57, 10.078, 16.535], [6.126, 1.396, 16.717], [3.892, 4.843, 15.164], [1.048, 1.844, 12.651], [2.935, 3.412, 14.476], [5.295, 7.405, 11.375], [10.171, 9.474, 17.152], [7.661, 2.689, 16.313], [6.003, 0.079, 15.393], [5.108, 5.003, 13.009], [1.202, 10.034, 15.762], [7.628, 9.9, 15.036], [9.632, 5.733, 13.367], [0.515, 3.289, 17.698], [1.138, 6.723, 14.622], [1.96, 7.108, 19.297]]}, "run_times": ["melt and quench of 2 cells with the learned potential PET-MAD, 64 runs (164 atoms): 2,254 to 5,695 s each on 4 vCPUs (AMD EPYC, Intel Xeon).", "r²SCAN relaxation, 128 runs (164 atoms): 129 to 1,368 s each on 16 vCPUs (AMD EPYC, Intel Xeon).", "HSE06 single point, 4 runs (164 atoms): 398 to 776 s each on 16 vCPUs (AMD EPYC)."]}